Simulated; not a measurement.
{"layers_of": "CH3", "formula": "CH3", "series": "Only the coverage changes.", "face": "Mo(111)", "about": "Part of a network of reactions for the thermal atomic layer deposition of Mo on itself. The slab was cut from the crystal at rev-vdW-DF2's lattice (a = 3.149 Å), and is 9.7 Å thick, with its lowest 50% of atoms held. In rev-vdW-DF2 its surface energy is 8% above that of the lowest face that was tried, (110). In rev-vdW-DF2's tests of this slab with Cl, CO and an adatom, a finer k-mesh than the energies' moved an energy of adsorption by up to 0.03 eV (1.5%), a wider cell (where the site was the same) by 0.010 eV (0.6%), and more held layers by 0.06 eV (3.7%), where the percentages are of those energies' mean size.", "method": "Plane-wave PAW DFT in our DFT code. rev-vdW-DF2 made the structures and vibrations, from starts that learned potentials proposed, and r²SCAN+rVV10, optB88-vdW and RPBE are single points on those structures. optB88-vdW is close kin to rev-vdW-DF2, so their agreement shows little. RPBE has no dispersion, so it binds large fragments too weakly, to the slab and to each other. A star marks what is adsorbed. Energies are electronic, with no zero-point energy unless they say so. PET-MAD ran with D3 dispersion. The slab is Mo84, with its lowest 42 atoms held, in a cell of 1.20 nm² by 27.5 Å, with a dipole correction. Its k-mesh is 2×2 shifted for structures and 3×3 shifted for energies, which are extrapolated from a Gaussian smearing of 0.2 eV. Each energy had a search for lower electronic states. rev-vdW-DF2's also tested for a magnet, and the other methods have spin only where it found one. Each layer is the lowest that was found with every copy whole and touching the slab, and with no atom of the slab over about 1.8 Å from its site. It has to repeat with the cell, so an order that doesn't fit is missed. Copies may not come within bonding distance, of about 1.25 single bonds, except by metal, Si or B atoms, or as bare P. Nothing here tests a layer against breaking up, or against a compound of the film.", "known_errors": ["Against 9 binding energies of H, O and small molecules on Ru, Rh and Ir, derived from measurements, the mean absolute error was 0.33 eV (29% of the mean size) in rev-vdW-DF2, 0.49 (43%) in r²SCAN+rVV10, 0.33 (29%) in optB88-vdW and 0.29 (25%) in RPBE. In rev-vdW-DF2, all of them were too strong. RPBE's error is mostly that of NH₃ and two alkanes, which it binds too weakly or not at all. In rev-vdW-DF2, 7 differences between them of over 0.2 eV (0.61 on average) were 25% off, and 100% had the right sign. So rev-vdW-DF2 missed our pass mark (0.2 eV and 25%, with differences under 50% off and 85% right in sign). Trends between faces are barely tested. No measured case had a halogen, a precursor or a large ligand, or was on Mo or a compound.", "Against the 7 densest layers seen in vacuum on Ru and Rh, the mean absolute error was 0.10 of a layer (17% of the mean size) in rev-vdW-DF2, 0.14 (23%) in r²SCAN+rVV10, 0.10 (17%) in optB88-vdW and 0.08 (14%) in RPBE. Ours end where one more molecule binds by under 30 kT, partly at assumed temperatures, and Cl's and Br's were 56% and 31% too dense in rev-vdW-DF2, though slow sticking may limit the measured ones. Against 2 measured falls of binding with coverage on Ru, the mean absolute error was 0.18 eV (41% of the mean size) in rev-vdW-DF2, 0.15 (34%) in r²SCAN+rVV10, 0.18 (40%) in optB88-vdW and 0.07 (16%) in RPBE. So rev-vdW-DF2 met our pass mark (20% in the layers, and 0.2 eV and 50% in the falls). No measured case was of a large ligand, or on Mo or a compound.", "For 42 random fragments and faces, a search twice as long from another seed differed by 0.010 eV a copy on average over 216 counts (4% of their mean change with coverage), and 0.24 at worst, where no atom of the slab had moved by over 0.8 Å. Where one had, it was 0.037 eV a copy on average over 69 counts (11% of their mean change with coverage), and 0.23 at worst.", "In 54 random cases with no spin in the narrower cells, VASP's r²SCAN+rVV10 gave the changes in a copy's mean energy with coverage within 0.011 eV of this program's on average (2.4% of their mean size), and 0.05 eV at worst."], "search": "At each count the learned potential PET-MAD began 80 to 96 relaxations, of ordered and random arrangements and of changes to the lowest. Another learned potential also ranked the lowest, with short anneals. DFT relaxed up to 4 of each count, and a lower one may exist.", "reaction": "CH3(g) → CH3*", "how_to_read": "A further copy's energy is the mean for those added since the row before. Structures have z from the clean slab's highest atom, and leave out H. Distances between copies leave out H. Only the last listed copy vibrates, with everything else still, and it needn't be a typical one.", "clean_face_in_rev-vdW-DF2": {"sides_Å": [[11.78, 0.0], [-5.89, 10.2]], "repeats_of_its_smallest_cell": 7, "work_function_eV": 4.27, "highest_atoms_Å": "Mo 2.52 6.31 -1.44; Mo 5.88 3.40 -1.44; Mo 9.25 0.48 -1.44; Mo -1.69 4.86 -1.44; Mo 1.68 1.94 -1.44; Mo -0.85 9.23 -1.44; Mo 6.72 7.77 -1.44; Mo -0.01 6.80 -0.72; Mo 3.36 3.88 -0.72; Mo 6.73 0.97 -0.72; Mo 7.57 5.34 -0.72; Mo -0.85 2.43 -0.72; Mo -3.37 9.71 -0.72; Mo 4.20 8.26 -0.72; Mo 1.67 8.74 0.00; Mo 5.04 5.83 0.00; Mo 8.41 2.91 0.00; Mo -2.53 7.28 0.00; Mo 0.83 4.37 0.00; Mo 4.20 1.45 0.00; Mo -0.01 0.00 0.00"}, "layers": [{"copies": 1, "per_nm²": 0.8, "each_further_copy_eV": {"rev-vdW-DF2": -2.44, "r²SCAN+rVV10": -2.43, "optB88-vdW": -2.38, "RPBE": -1.88, "range": "0.56 eV, 25% of their mean size (0.06 eV without RPBE)", "signs": "agree"}, "in_rev-vdW-DF2": {"copies_by_their_bonds": {"C to 3 Mo": 1}, "bonds_to_the_slab_Å": {"C–Mo": "2.25 to 2.66"}, "mean_bader_charge_e": -0.52, "work_function_eV": 4.12, "largest_move_of_a_slab_atom_Å": 0.09, "the_last_copy's_wavenumbers_cm-1": "138 156 289 395 591 667 1244 1339 1343 2600 2610 2947", "structure_Å": "C 8.32 5.20 1.45"}}, {"copies": 4, "per_nm²": 3.3, "each_further_copy_eV": {"rev-vdW-DF2": -2.49, "r²SCAN+rVV10": -2.48, "optB88-vdW": -2.43, "RPBE": -1.9, "range": "0.59 eV, 25% of their mean size (0.06 eV without RPBE)", "signs": "agree"}, "mean_of_all_copies_eV": {"rev-vdW-DF2": -2.48, "r²SCAN+rVV10": -2.47, "optB88-vdW": -2.42, "RPBE": -1.9}, "in_rev-vdW-DF2": {"copies_by_their_bonds": {"C to 3 Mo": 2, "C to 3 Mo; H to 1 Mo": 1, "C to 3 Mo; H to 1 Mo (×2)": 1}, "bonds_to_the_slab_Å": {"C–Mo": "2.25 to 2.69", "H–Mo": "2.15 to 2.17"}, "to_the_nearest_other_copy_Å": "3.96 to 4.46", "mean_bader_charge_e": -0.54, "work_function_eV": 3.72, "largest_move_of_a_slab_atom_Å": 0.13, "the_last_copy_is_bonded": "C to 3 Mo", "the_last_copy's_wavenumbers_cm-1": "145 171 288 392 578 656 1241 1339 1346 2583 2635 2933", "structure_Å": "C 8.33 5.14 1.46; C 2.26 0.26 1.44; C -0.26 7.55 1.45; C 3.70 7.66 1.46"}}, {"copies": 7, "per_nm²": 5.8, "each_further_copy_eV": {"rev-vdW-DF2": -2.44, "r²SCAN+rVV10": -2.41, "optB88-vdW": -2.4, "RPBE": -1.84, "range": "0.60 eV, 26% of their mean size (0.04 eV without RPBE)", "signs": "agree"}, "mean_of_all_copies_eV": {"rev-vdW-DF2": -2.46, "r²SCAN+rVV10": -2.44, "optB88-vdW": -2.41, "RPBE": -1.87}, "in_rev-vdW-DF2": {"copies_by_their_bonds": {"C to 3 Mo; H to 1 Mo (×2)": 3, "C to 3 Mo; H to 1 Mo": 2, "C to 2 Mo; H to 1 Mo": 1, "C to 1 Mo": 1}, "bonds_to_the_slab_Å": {"C–Mo": "2.16 to 2.68", "H–Mo": "2.14 to 2.16"}, "to_the_nearest_other_copy_Å": "3.57 to 4.00", "mean_bader_charge_e": -0.52, "work_function_eV": 3.67, "largest_move_of_a_slab_atom_Å": 0.15, "the_last_copy_is_bonded": "C to 3 Mo; H to 1 Mo (×2)", "the_last_copy's_wavenumbers_cm-1": "153 194 296 390 589 689 1244 1346 1355 2545 2605 2935", "structure_Å": "C 0.03 2.25 1.44; C 4.17 3.66 1.45; C -2.61 9.63 1.47; C -0.52 6.19 1.45; C 7.26 6.12 1.45; C 8.38 2.84 2.29; C 3.87 9.05 1.43"}}, {"copies": 9, "per_nm²": 7.5, "each_further_copy_eV": {"rev-vdW-DF2": -2.16, "r²SCAN+rVV10": -2.11, "optB88-vdW": -2.14, "RPBE": -1.5, "range": "0.66 eV, 33% of their mean size (0.05 eV without RPBE)", "signs": "agree"}, "mean_of_all_copies_eV": {"rev-vdW-DF2": -2.39, "r²SCAN+rVV10": -2.37, "optB88-vdW": -2.35, "RPBE": -1.79}, "in_rev-vdW-DF2": {"copies_by_their_bonds": {"C to 2 Mo": 3, "C to 1 Mo": 2, "C to 3 Mo; H to 1 Mo (×2)": 2, "C to 2 Mo; H to 1 Mo": 1, "C to 3 Mo; H to 1 Mo": 1}, "bonds_to_the_slab_Å": {"C–Mo": "2.16 to 2.67", "H–Mo": "2.13 to 2.17"}, "to_the_nearest_other_copy_Å": "3.38 to 3.91", "mean_bader_charge_e": -0.49, "work_function_eV": 3.88, "largest_move_of_a_slab_atom_Å": 0.15, "the_last_copy_is_bonded": "C to 3 Mo; H to 1 Mo", "the_last_copy's_wavenumbers_cm-1": "202 222 283 393 597 668 1243 1337 1368 2582 2674 3002", "structure_Å": "C 5.33 6.01 2.27; C 7.42 1.70 1.64; C -0.21 7.51 1.46; C -3.98 9.01 1.42; C 2.49 4.19 1.62; C -0.33 2.26 1.47; C 4.12 1.28 2.29; C 8.48 5.13 1.42; C 3.86 9.04 1.44"}}, {"copies": 11, "per_nm²": 9.2, "each_further_copy_eV": {"rev-vdW-DF2": -1.48, "r²SCAN+rVV10": -1.34, "optB88-vdW": -1.45, "RPBE": -0.7, "range": "0.78 eV, 63% of their mean size (0.14 eV without RPBE)", "signs": "agree"}, "mean_of_all_copies_eV": {"rev-vdW-DF2": -2.23, "r²SCAN+rVV10": -2.18, "optB88-vdW": -2.19, "RPBE": -1.59}, "in_rev-vdW-DF2": {"copies_by_their_bonds": {"C to 1 Mo": 5, "C to 3 Mo; H to 1 Mo (×2)": 3, "C to 2 Mo; H to 1 Mo": 3}, "bonds_to_the_slab_Å": {"C–Mo": "2.16 to 2.57", "H–Mo": "2.09 to 2.17"}, "to_the_nearest_other_copy_Å": "3.08 to 3.59", "mean_bader_charge_e": -0.45, "work_function_eV": 4.3, "largest_move_of_a_slab_atom_Å": 0.18, "the_last_copy_is_bonded": "C to 1 Mo", "the_last_copy's_wavenumbers_cm-1": "163 243 318 389 499 598 1094 1373 1400 2873 2983 3048", "structure_Å": "C 0.23 10.38 1.37; C 5.59 6.16 2.22; C -0.03 6.77 1.46; C -5.91 10.18 2.30; C -3.11 8.71 1.62; C 3.19 8.50 1.62; C 3.61 1.75 2.22; C 2.97 4.77 1.38; C -0.13 3.14 1.62; C -3.26 5.21 1.38; C 8.42 2.24 2.21"}}, {"copies": 12, "per_nm²": 10.0, "each_further_copy_eV": {"rev-vdW-DF2": -0.83, "r²SCAN+rVV10": -0.65, "optB88-vdW": -0.72, "RPBE": 0.17, "range": "1.00 eV, 169% of their mean size (0.18 eV without RPBE)", "signs": "differ, but only by RPBE's"}, "mean_of_all_copies_eV": {"rev-vdW-DF2": -2.11, "r²SCAN+rVV10": -2.05, "optB88-vdW": -2.06, "RPBE": -1.45}, "in_rev-vdW-DF2": {"copies_by_their_bonds": {"C to 1 Mo": 4, "C to 2 Mo": 3, "C to 3 Mo; H to 1 Mo (×2)": 3, "C to 2 Mo; H to 1 Mo": 2}, "bonds_to_the_slab_Å": {"C–Mo": "2.16 to 2.60", "H–Mo": "2.04 to 2.14"}, "to_the_nearest_other_copy_Å": "2.81 to 3.39", "mean_bader_charge_e": -0.44, "work_function_eV": 4.35, "largest_move_of_a_slab_atom_Å": 0.26, "the_last_copy_is_bonded": "C to 3 Mo; H to 1 Mo (×2)", "the_last_copy's_wavenumbers_cm-1": "316 342 386 455 677 777 1238 1316 1437 2546 2690 2986", "structure_Å": "C -0.98 7.39 1.57; C 4.58 7.33 1.58; C 1.89 8.87 2.29; C 7.45 1.79 1.62; C 4.62 4.28 1.59; C 1.28 5.19 2.21; C -1.16 3.30 1.38; C 11.24 0.33 2.24; C -3.93 8.94 1.36; C 4.46 0.78 2.30; C 7.97 5.41 1.45; C 2.35 2.67 1.23"}}, {"copies": 14, "per_nm²": 11.6, "each_further_copy_eV": {"rev-vdW-DF2": -0.39, "r²SCAN+rVV10": -0.21, "optB88-vdW": -0.12, "RPBE": 0.61, "range": "1.00 eV, 301% of their mean size (0.27 eV without RPBE)", "signs": "differ, but only by RPBE's"}, "mean_of_all_copies_eV": {"rev-vdW-DF2": -1.87, "r²SCAN+rVV10": -1.79, "optB88-vdW": -1.79, "RPBE": -1.15}, "in_rev-vdW-DF2": {"copies_by_their_bonds": {"C to 1 Mo": 5, "C to 3 Mo; H to 1 Mo (×2)": 3, "C to 2 Mo; H to 1 Mo": 2, "C to 2 Mo": 2, "C to 4 Mo; H to 1 Mo (×3)": 1, "C to 4 Mo; H to 1 Mo (×2)": 1}, "bonds_to_the_slab_Å": {"C–Mo": "2.21 to 2.67", "H–Mo": "1.86 to 2.10"}, "to_the_nearest_other_copy_Å": "2.69 to 3.13", "mean_bader_charge_e": -0.46, "work_function_eV": 4.35, "largest_move_of_a_slab_atom_Å": 0.23, "the_last_copy_is_bonded": "C to 1 Mo", "the_last_copy's_wavenumbers_cm-1": "180 270 314 376 654 676 1145 1406 1416 2921 3018 3062", "structure_Å": "C 8.46 2.09 2.30; C -0.30 6.00 1.44; C 3.81 9.43 1.19; C 6.40 4.07 0.71; C 2.29 2.39 0.74; C 8.31 5.73 1.61; C 0.40 0.27 2.31; C 2.96 5.06 1.31; C -0.50 3.25 1.57; C 5.28 6.78 2.23; C 0.02 10.23 1.15; C -2.99 8.76 1.65; C 1.62 8.13 2.41; C 4.65 2.16 2.36"}}], "denser_layers": "With 18 copies DFT's relaxations left no such layer: a copy broke up (6 starts); two copies came within bonding distance (1 start). So the last row is where the search ended, and a real layer may saturate before or after it.", "lower_structures": ["In rev-vdW-DF2, with 14 in the cell, a start in which two copies came within bonding distance ended 3.01 eV a cell lower, so that layer is at best metastable."], "whether_the_methods_agree_on_further_copies": {"margin_eV": 0.05, "on_each_member's_sign": {"agree": 5, "disagree": 2}, "on_each_pair's_order": {"agree": 18, "disagree": 0, "too_close_to_tell": 3}}, "run_times": ["a search for a fragment's layers with the learned potential PET-MAD (168 atoms): 8,853 s on 16 vCPUs (Intel Xeon).", "anneals by molecular dynamics, and relaxations with a learned potential, and not DFT, 10 runs (88 to 168 atoms): 34 to 149 s each on one shared H100.", "relaxations with a learned potential, and not DFT, 10 runs (88 to 168 atoms): 1 to 3 s each on one shared H100.", "rev-vdW-DF2 relaxation of a slab in our DFT code, 41 runs (84 to 168 atoms): 52 to 4,105 s each on 16 vCPUs (AMD EPYC, Intel Xeon).", "rev-vdW-DF2 single point on a slab in our DFT code, with a search for lower electronic states, 9 runs (84 to 140 atoms): 73 to 1,900 s each on 16 vCPUs (AMD EPYC, Intel Xeon).", "r²SCAN+rVV10 single point on a slab in our DFT code, with a search for lower electronic states, 8 runs (84 to 140 atoms): 220 to 1,522 s each on 16 vCPUs (AMD EPYC, Intel Xeon).", "optB88-vdW single point on a slab in our DFT code, with a search for lower electronic states, 8 runs (84 to 140 atoms): 70 to 453 s each on 16 vCPUs (AMD EPYC, Intel Xeon).", "RPBE single point on a slab in our DFT code, with a search for lower electronic states, 8 runs (84 to 140 atoms): 66 to 267 s each on 16 vCPUs (AMD EPYC, Intel Xeon).", "rev-vdW-DF2 force constants of an adsorbate by finite differences in our DFT code, 7 runs (88 to 140 atoms): 587 to 2,016 s each on 16 vCPUs (AMD EPYC, Intel Xeon)."]}